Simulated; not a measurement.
{"case": "O in place of C at the interface of Mo(110) on 4H-SiC(0001)", "method": "The results below are calculated by density functional theory, and not measured. Each follows the name of its functional. The learned potential PET-MAD relaxed 99 starting structures. From its lowest and displacements of the best, r²SCAN in our DFT code (PAW, 500 eV, Gaussian smearing of 0.1 eV) relaxed 20 to 0.02 eV/Å on a shifted 3×2 k-mesh, and gave the listed sites' values on 6×4. The slab has a dipole correction. Its two ends are held, at the distance that PET-MAD's relaxation or else the clean cell gave, unless r²SCAN's stress across it was over 0.3 GPa and so reset that. HSE06, also in our DFT code, ran on the whole cell at r²SCAN's structures. Its value is its difference from r²SCAN on 2×2, added to r²SCAN's. Taking that on 2×2 with another shift instead moves the energies and shifts that are given by up to 0.03 eV. For 3 of HSE06's sites our DFT code warned that a state with a gap or unpaired electrons might lie lower, which wasn't pursued. Band edges are the bulk crystal's in the same functional, placed in the cell by the potential at its atoms. A site has spin only where a moment is given. Nothing has spin–orbit coupling.", "check_against_measurements": "Too few measurements were found to check this method on compounds: r²SCAN missed 5 measured shifts of the barrier, all but one by hydrogen at an unknown density, by 0.06 eV (root mean square), against 0.14 eV for guessing no change. At contacts on Si and Ge the same method failed its checks of both segregation energies and shifts. No measurement tested a segregation or partition energy at a contact on a compound, which site is lowest, the barriers themselves, or any value in HSE06 or at the lower density.", "numerical_checks": "In 24 cases at contacts, r²SCAN single points in VASP came within 0.08 eV of our DFT code's for one segregation energy each and any shift, and a finer k-mesh moved those by up to 0.04 eV. A longer search found no lower site for that energy but for a form of Se in Si that only a dense sheet can take. A slab thinner by a fifth moved four dopants' energies at one contact by up to 0.07 eV from the semiconductor's interior and 0.13 eV from the metal's.", "limits": "This is one ordered interface at 0 K, with one dopant atom in each cell. It has no steps, dislocations, vacancies, clusters or second phases, which can dominate a real sample, and nothing tests whether so much of the dopant would dissolve.", "interface": "Calculated figures here are r²SCAN's, unless another method is named. Mo (bcc, space group Im-3m, with a = 3.15 Å before straining) is laid with its (110) face on 4H-SiC(0001), and its [−1 1 1] direction along the semiconductor's [0 1 −1 0]. The semiconductor has r²SCAN's own lattice, and the contact is strained to fit it, by −2.3% along that direction and −0.3% across it. That leaves it under a mean compression of 4.3 GPa, which a relaxed film lacks. That stress raises a dopant's energy inside the contact by about 0.13 eV for each 5 Å³ that it adds, and does the opposite for one that shrinks the crystal. This orientation was picked because it fits a small cell, and needn't be the one in which a real film grows. The 4H-SiC ends in a plane of 10 Si. The next plane has 12 Mo, and the one over it 12 Mo. The bonds from the semiconductor to the contact, up to 1.2 times the sum of the covalent radii, are 22 Si–Mo of 2.55 to 3.16 Å and 2 C–Mo of 2.66 Å. The slab has 23 Å of the semiconductor under 14 Å of the contact. The contact's far face is held on the strained crystal's sites, and is bare. Hydrogen closes every bond of the semiconductor's far face. A thick or doped crystal would screen the semiconductor's polarisation, but this slab doesn't, so an electron's energy falls by 0.025 eV for each Å of depth. The learned potential PET-MAD searched over where the contact begins and how the two lie, with single atoms of Mo added or removed, and r²SCAN relaxed 4 of its lowest structures. The lowest of those was taken. Short anneals with that potential then found no lower arrangement of the same atoms. The search may have missed a lower structure, and kept only abrupt ones, so any mixing or further reaction of the two crystals is left out. The structure wasn't compared with a measured one.", "definitions": "The segregation energy is that of the cell with O on the lowest site found at the interface, less that with it on the lowest found in one side's interior, both in place of C. It is negative where the dopant prefers the interface, which reaches from about 4.6 Å under the boundary to 4.6 Å over it. The boundary is the height at which 4H-SiC, below, meets Mo. The energies in sites count from that lowest site at the interface. Every cell is neutral and has one dopant, so in an interior too the dopants form a sheet. Its carriers can pass to the other side, 1 to 2 nm away, so that reference isn't a bulk crystal's at a set Fermi level. The shift is the doped cell's barrier for electrons less the clean cell's, from the electrostatic potential at the deep atoms of each side, so that it includes any band bending in the first 1 to 2 nm. The barrier for holes changes by as much the other way. A barrier lies between the Fermi level and a band edge of bulk 4H-SiC, and is negative where the Fermi level is in that band. It wasn't tried in place of Si or Mo or as an interstitial, where it may lie lower.", "warnings": ["HSE06 had a coarse k-mesh here, on which other contacts' shifts were up to about 0.1 eV off.", "There is no value at a lower density, so how far the results are from a lone dopant's is untested.", "Inside 4H-SiC the dopant trades some charge with Mo, which lowers that reference by an amount that depends on its depth and density.", "Some of these results are doubtful; see the notes after them."], "dopant_density_in_1e14_per_cm2": 1.22, "segregation_energy_eV": {"from the interior of 4H-SiC": {"r2SCAN": -3.65, "HSE06": null}}, "electron_barrier_shift_eV": {"r2SCAN": -0.12, "HSE06": -0.16}, "lowest_site_at_the_interface": {"relaxed_in": "r2SCAN", "place": "the second atomic layer of 4H-SiC", "sort": "in place of C", "height_over_the_boundary_A": -2.1, "neighbours": "3 Si at 1.75 to 1.91 Å", "replaces_atom": 153}, "barriers_eV": {"r2SCAN": {"clean": {"for electrons": 1.65, "for holes": 0.95}, "doped": {"for electrons": 1.53, "for holes": 1.07}}, "HSE06": {"clean": {"for electrons": 1.95, "for holes": 1.19}, "doped": {"for electrons": 1.79, "for holes": 1.35}}}, "sites": [{"relaxed_in": "r2SCAN", "place": "the interior of 4H-SiC", "sort": "in place of C", "height_over_the_boundary_A": -12.1, "neighbours": "3 Si at 1.83 to 1.87 Å", "replaces_atom": 93, "moment_muB": {"r2SCAN": 0.6}, "counts_as_the_interface": false, "energy_eV": {"r2SCAN": 3.65, "HSE06": null}, "raises_the_upper_ends_levels_against_the_lowers_by_eV": {"r2SCAN": 1.23}}, {"relaxed_in": "r2SCAN", "place": "the sixth atomic layer of 4H-SiC", "sort": "in place of C", "height_over_the_boundary_A": -7.0, "neighbours": "3 Si at 1.85 to 1.95 Å", "replaces_atom": 133, "counts_as_the_interface": false, "energy_eV": {"r2SCAN": 3.07}, "raises_the_upper_ends_levels_against_the_lowers_by_eV": {"r2SCAN": 1.23}}, {"relaxed_in": "r2SCAN", "place": "the fourth atomic layer of 4H-SiC", "sort": "in place of C", "height_over_the_boundary_A": -4.5, "neighbours": "3 Si at 1.81 to 1.95 Å", "replaces_atom": 135, "counts_as_the_interface": true, "energy_eV": {"r2SCAN": 1.93, "HSE06": 1.86}, "electron_barrier_shift_eV": {"r2SCAN": -1.03, "HSE06": -1.16}}, {"relaxed_in": "r2SCAN", "place": "the second atomic layer of 4H-SiC", "sort": "in place of C", "height_over_the_boundary_A": -2.1, "neighbours": "3 Si at 1.75 to 1.89 Å", "replaces_atom": 145, "moved_off_that_site_A": 0.5, "counts_as_the_interface": true, "energy_eV": {"r2SCAN": 0.58}, "electron_barrier_shift_eV": {"r2SCAN": -0.1}}, {"relaxed_in": "r2SCAN", "place": "the second atomic layer of 4H-SiC", "sort": "in place of C", "height_over_the_boundary_A": -2.1, "neighbours": "3 Si at 1.74 to 1.93 Å", "replaces_atom": 169, "counts_as_the_interface": true, "energy_eV": {"r2SCAN": 0.14}, "electron_barrier_shift_eV": {"r2SCAN": -0.12}}, {"relaxed_in": "r2SCAN", "place": "the second atomic layer of 4H-SiC", "sort": "in place of C", "height_over_the_boundary_A": -2.1, "neighbours": "3 Si at 1.75 to 1.93 Å", "replaces_atom": 137, "counts_as_the_interface": true, "energy_eV": {"r2SCAN": 0.07, "HSE06": 0.03}, "electron_barrier_shift_eV": {"r2SCAN": -0.17, "HSE06": -0.21}}, {"relaxed_in": "r2SCAN", "place": "the second atomic layer of 4H-SiC", "sort": "in place of C", "height_over_the_boundary_A": -2.1, "neighbours": "3 Si at 1.75 to 1.91 Å", "replaces_atom": 153, "counts_as_the_interface": true, "energy_eV": {"r2SCAN": 0.0, "HSE06": 0.0}, "electron_barrier_shift_eV": {"r2SCAN": -0.12, "HSE06": -0.16}}], "change_in_an_electrons_potential_energy": {"about": "In r²SCAN, with the dopant on that lowest site: the median over the other atoms in slices of 4 Å, against the deep atoms of 4H-SiC.", "height_over_the_boundary_A": [-25, -22, -18, -14, -10, -6, -2, 2, 7, 10, 14], "eV": [0.0, 0.0, 0.0, 0.0, -0.01, 0.0, 0.05, 0.13, 0.12, 0.12, 0.12]}, "why_null": ["For HSE06's segregation energy from 4H-SiC and an energy in sites: a run gave no sound result."], "structures": {"about": "Cartesian positions in Å, both relaxed in r²SCAN. The doped one has the lowest site at the interface, and began from PET-MAD's relaxed structure. Atoms count from 1.", "cell": [[-1.5388, 7.9959, 0.0], [-9.2329, -5.3306, 0.0], [0.0, 0.0, 53.2807]], "boundary_z": 32.09, "held_atoms": [1, 2, 9, 10, 17, 18, 25, 26, 33, 34, 41, 42, 49, 50, 57, 58, 65, 66, 73, 74, 81, 82, 83, 84, 85, 86, 87, 88, 89, 90, 249, 250, 253, 254, 257, 258, 261, 262, 265, 266, 269, 270, 273, 274, 277, 278, 281, 282, 285, 286, 289, 290, 293, 294], "clean": ["C -7.697 -2.661 7.580", "Si -9.236 -3.549 8.171", "C -9.239 -3.551 10.056", "Si -1.546 0.891 10.691", "C -1.549 0.890 12.583", "Si -9.243 -3.553 13.210", "C -9.246 -3.554 15.096", "Si -7.708 -2.666 15.730", "C -9.236 0.004 7.580", "Si -1.542 4.447 8.171", "C -1.545 4.445 10.056", "Si -3.084 3.556 10.691", "C -3.088 3.555 12.583", "Si -1.549 4.443 13.210", "C -1.552 4.442 15.096", "Si -9.247 0.000 15.730", "C -4.619 -2.661 7.580", "Si -6.158 -3.549 8.171", "C -6.161 -3.551 10.056", "Si -7.701 -4.439 10.691", "C -7.704 -4.441 12.583", "Si -6.166 -3.553 13.210", "C -6.169 -3.554 15.096", "Si -4.630 -2.666 15.730", "C -6.158 0.004 7.580", "Si -7.697 -0.884 8.171", "C -7.700 -0.885 10.056", "Si -9.240 -1.774 10.691", "C -9.243 -1.775 12.583", "Si -7.704 -0.887 13.210", "C -7.707 -0.889 15.096", "Si -6.169 0.000 15.730", "C -7.697 2.670 7.580", "Si -9.236 1.781 8.171", "C -9.239 1.780 10.056", "Si -1.546 6.222 10.691", "C -1.549 6.220 12.583", "Si -9.243 1.778 13.210", "C -9.246 1.777 15.096", "Si -7.708 2.665 15.730", "C -3.081 0.004 7.580", "Si -4.619 -0.884 8.171", "C -4.623 -0.885 10.056", "Si -6.162 -1.774 10.691", "C -6.165 -1.775 12.583", "Si -4.627 -0.887 13.210", "C -4.630 -0.889 15.096", "Si -3.092 0.000 15.730", "C -4.619 2.670 7.580", "Si -6.158 1.781 8.171", "C -6.161 1.780 10.056", "Si -7.701 0.891 10.691", "C -7.704 0.890 12.583", "Si -6.166 1.778 13.210", "C -6.169 1.777 15.096", "Si -4.630 2.665 15.730", "C -0.003 0.004 7.580", "Si -1.542 -0.884 8.171", "C -1.545 -0.885 10.056", "Si -3.084 -1.774 10.691", "C -3.087 -1.775 12.583", "Si -1.549 -0.887 13.210", "C -1.552 -0.889 15.096", "Si -0.014 0.000 15.730", "C -1.542 2.670 7.580", "Si -3.081 1.781 8.171", "C -3.084 1.780 10.056", "Si -4.623 0.891 10.691", "C -4.626 0.890 12.583", "Si -3.088 1.778 13.210", "C -3.091 1.777 15.096", "Si -1.553 2.665 15.730", "C -3.081 5.335 7.580", "Si -4.619 4.447 8.171", "C -4.623 4.445 10.056", "Si -6.162 3.556 10.691", "C -6.165 3.555 12.583", "Si -4.627 4.443 13.210", "C -4.630 4.442 15.096", "Si -3.092 5.330 15.730", "H -7.697 -2.661 6.480", "H -9.236 0.004 6.480", "H -4.619 -2.661 6.481", "H -6.158 0.004 6.480", "H -7.697 2.670 6.480", "H -3.080 0.004 6.480", "H -4.619 2.670 6.480", "H -0.003 0.004 6.480", "H -1.542 2.670 6.480", "H -3.080 5.335 6.480", "C -7.711 -2.667 17.622", "Si -9.251 -3.556 18.250", "C -9.254 -3.557 20.135", "Si -1.561 0.885 20.770", "C -9.250 -0.002 17.622", "Si -1.556 4.440 18.249", "C -1.559 4.439 20.135", "Si -3.099 3.550 20.769", "C -4.634 -2.667 17.622", "Si -6.173 -3.556 18.250", "C -6.176 -3.557 20.135", "Si -7.716 -4.446 20.770", "C -6.172 -0.002 17.622", "Si -7.712 -0.890 18.249", "C -7.715 -0.892 20.135", "Si -9.254 -1.780 20.770", "C -7.711 2.664 17.622", "Si -9.250 1.775 18.249", "C -9.253 1.774 20.134", "Si -1.559 6.216 20.769", "C -3.095 -0.002 17.622", "Si -4.634 -0.890 18.250", "C -4.637 -0.892 20.135", "Si -6.177 -1.781 20.770", "C -4.633 2.664 17.622", "Si -6.173 1.775 18.249", "C -6.176 1.774 20.135", "Si -7.715 0.885 20.769", "C -0.017 -0.002 17.622", "Si -1.556 -0.890 18.250", "C -1.560 -0.892 20.135", "Si -3.099 -1.781 20.770", "C -1.556 2.664 17.622", "Si -3.095 1.775 18.249", "C -3.098 1.774 20.135", "Si -4.638 0.885 20.770", "C -3.095 5.329 17.622", "Si -4.634 4.440 18.249", "C -4.637 4.439 20.134", "Si -6.176 3.550 20.769", "C -1.564 0.883 22.662", "Si -9.259 -3.559 23.288", "C -9.263 -3.559 25.172", "Si -7.720 -2.673 25.801", "C -7.721 -2.675 27.681", "Si -9.258 -3.560 28.313", "C -9.263 -3.564 30.181", "Si -1.560 0.883 30.873", "C -3.102 3.549 22.661", "Si -1.564 4.438 23.287", "C -1.567 4.437 25.172", "Si -9.267 -0.008 25.813", "C -9.273 -0.010 27.709", "Si -1.568 4.435 28.364", "C -1.568 4.438 30.320", "Si -3.141 3.512 30.870", "C -7.719 -4.448 22.661", "Si -7.719 4.435 23.288", "C -7.721 4.431 25.172", "Si -4.647 -2.672 25.806", "C -4.652 -2.674 27.693", "Si -6.192 -3.564 28.325", "C -6.198 -3.562 30.205", "Si -7.749 -4.442 30.877", "C -9.257 -1.781 22.662", "Si -7.719 -0.892 23.290", "C -7.722 -0.892 25.177", "Si -6.182 0.001 25.811", "C -6.183 0.004 27.707", "Si -7.721 -0.900 28.309", "C -7.716 -0.901 30.167", "Si -9.213 -1.796 30.863", "C -1.562 6.214 22.660", "Si -9.257 1.772 23.290", "C -9.260 1.770 25.178", "Si -7.719 2.654 25.816", "C -7.722 2.649 27.718", "Si -9.276 1.768 28.329", "C -9.276 1.772 30.210", "Si -1.589 6.253 30.908", "C -6.181 -1.783 22.662", "Si -4.643 -0.894 23.288", "C -4.647 -0.894 25.172", "Si -3.104 -0.008 25.801", "C -3.105 -0.010 27.681", "Si -4.642 -0.894 28.313", "C -4.647 -0.899 30.181", "Si -6.177 -1.783 30.873", "C -7.718 0.884 22.661", "Si -6.180 1.773 23.287", "C -6.184 1.772 25.172", "Si -4.651 2.657 25.813", "C -4.656 2.655 27.709", "Si -6.185 1.770 28.364", "C -6.185 1.772 30.320", "Si -7.757 0.847 30.870", "C -3.103 -1.782 22.661", "Si -3.102 7.100 23.288", "C -3.105 7.096 25.172", "Si -0.030 -0.007 25.806", "C -0.036 -0.009 27.693", "Si -1.575 -0.899 28.325", "C -1.582 -0.897 30.205", "Si -3.133 -1.777 30.877", "C -4.641 0.884 22.662", "Si -3.103 1.773 23.290", "C -3.106 1.774 25.177", "Si -1.566 2.666 25.811", "C -1.567 2.669 27.707", "Si -3.105 1.765 28.309", "C -3.099 1.764 30.167", "Si -4.596 0.870 30.863", "C -6.178 3.549 22.660", "Si -4.640 4.437 23.290", "C -4.643 4.435 25.178", "Si -3.103 5.319 25.816", "C -3.106 5.314 27.718", "Si -4.659 4.434 28.329", "C -4.659 4.437 30.210", "Si -6.206 3.588 30.908", "Mo -1.473 4.428 33.018", "Mo -1.602 2.906 35.530", "Mo -1.743 1.329 37.760", "Mo -3.778 3.109 33.326", "Mo -3.942 1.534 35.500", "Mo -4.042 -0.011 37.757", "Mo -1.742 1.329 33.383", "Mo -1.859 -0.240 35.517", "Mo -3.527 6.211 37.760", "Mo -10.429 2.262 33.282", "Mo -1.353 5.985 35.481", "Mo -1.485 4.436 37.748", "Mo -6.089 1.762 33.018", "Mo -6.219 0.240 35.530", "Mo -6.360 -1.336 37.760", "Mo -4.055 0.002 33.299", "Mo -4.163 -1.574 35.537", "Mo -5.831 4.874 37.748", "Mo -3.521 6.271 33.286", "Mo -3.633 4.669 35.456", "Mo -3.793 3.099 37.756", "Mo -8.395 0.443 33.326", "Mo -8.558 -1.131 35.500", "Mo -8.658 -2.676 37.757", "Mo -6.358 -1.336 33.383", "Mo -6.475 -2.906 35.517", "Mo -8.143 3.546 37.760", "Mo -5.970 3.320 35.481", "Mo -6.101 1.771 37.748", "Mo -8.672 -2.663 33.299", "Mo -8.780 -4.239 35.537", "Mo -10.447 2.209 37.748", "Mo -8.138 3.605 33.286", "Mo -8.249 2.004 35.456", "Mo -8.410 0.434 37.756", "Mo -5.813 4.927 33.282", "Mo -1.866 -0.235 40.011", "Mo -3.538 6.211 42.269", "Mo -3.669 4.653 44.526", "Mo -3.797 3.098 46.781", "Mo -4.178 -1.560 40.018", "Mo -5.845 4.876 42.271", "Mo -5.977 3.320 44.526", "Mo -6.105 1.765 46.781", "Mo -3.663 4.655 40.007", "Mo -3.794 3.100 42.270", "Mo -3.925 1.543 44.526", "Mo -4.054 -0.012 46.781", "Mo -1.611 2.878 40.013", "Mo -1.744 1.324 42.272", "Mo -1.874 -0.234 44.526", "Mo -3.541 6.207 46.781", "Mo -6.482 -2.900 40.011", "Mo -8.154 3.546 42.269", "Mo -8.285 1.987 44.526", "Mo -8.414 0.432 46.781", "Mo -5.971 3.323 40.016", "Mo -6.103 1.769 42.268", "Mo -6.234 0.210 44.526", "Mo -6.362 -1.344 46.781", "Mo -3.922 1.549 40.010", "Mo -4.051 -0.012 42.269", "Mo -4.182 -1.566 44.526", "Mo -5.849 4.875 46.781", "Mo -8.795 -4.226 40.018", "Mo -10.461 2.210 42.271", "Mo -1.361 5.985 44.526", "Mo -1.489 4.431 46.781", "Mo -8.280 1.990 40.007", "Mo -8.410 0.434 42.270", "Mo -8.542 -1.122 44.526", "Mo -8.670 -2.677 46.781", "Mo -6.227 0.213 40.013", "Mo -6.360 -1.341 42.272", "Mo -6.490 -2.899 44.526", "Mo -8.157 3.542 46.781", "Mo -1.354 5.988 40.016", "Mo -1.487 4.435 42.268", "Mo -1.617 2.876 44.526", "Mo -1.745 1.321 46.781", "Mo -8.539 -1.116 40.010", "Mo -8.667 -2.677 42.269", "Mo -8.798 -4.232 44.526", "Mo -10.465 2.209 46.781"], "doped": ["C -7.697 -2.661 7.558", "Si -9.236 -3.549 8.148", "C -9.232 -3.544 10.033", "Si -1.538 0.899 10.669", "C -1.534 0.903 12.560", "Si -9.228 -3.538 13.188", "C -9.225 -3.534 15.074", "Si -7.685 -2.644 15.709", "C -9.236 0.004 7.558", "Si -1.542 4.447 8.148", "C -1.538 4.452 10.033", "Si -3.076 3.564 10.669", "C -3.073 3.569 12.560", "Si -1.534 4.458 13.188", "C -1.531 4.462 15.074", "Si -9.224 0.021 15.708", "C -4.619 -2.661 7.558", "Si -6.158 -3.549 8.148", "C -6.155 -3.544 10.033", "Si -7.693 -4.432 10.669", "C -7.690 -4.427 12.560", "Si -6.150 -3.538 13.188", "C -6.147 -3.534 15.074", "Si -4.608 -2.644 15.709", "C -6.158 0.004 7.558", "Si -7.697 -0.884 8.148", "C -7.693 -0.879 10.033", "Si -9.232 -1.767 10.669", "C -9.228 -1.762 12.560", "Si -7.689 -0.873 13.188", "C -7.686 -0.868 15.074", "Si -6.147 0.021 15.709", "C -7.697 2.670 7.558", "Si -9.236 1.781 8.148", "C -9.232 1.786 10.033", "Si -1.538 6.229 10.669", "C -1.534 6.234 12.560", "Si -9.228 1.792 13.188", "C -9.225 1.797 15.074", "Si -7.685 2.686 15.709", "C -3.081 0.005 7.558", "Si -4.619 -0.884 8.148", "C -4.616 -0.879 10.033", "Si -6.154 -1.767 10.669", "C -6.151 -1.762 12.560", "Si -4.611 -0.873 13.188", "C -4.608 -0.868 15.074", "Si -3.069 0.021 15.709", "C -4.619 2.670 7.558", "Si -6.158 1.781 8.148", "C -6.155 1.786 10.033", "Si -7.693 0.899 10.669", "C -7.690 0.903 12.560", "Si -6.150 1.792 13.188", "C -6.147 1.797 15.074", "Si -4.608 2.686 15.709", "C -0.003 0.004 7.558", "Si -1.542 -0.884 8.148", "C -1.538 -0.879 10.033", "Si -3.076 -1.767 10.669", "C -3.073 -1.762 12.560", "Si -1.534 -0.873 13.188", "C -1.531 -0.868 15.074", "Si 0.009 0.021 15.709", "C -1.542 2.670 7.558", "Si -3.081 1.781 8.148", "C -3.077 1.786 10.033", "Si -4.615 0.899 10.669", "C -4.612 0.903 12.560", "Si -3.073 1.792 13.188", "C -3.069 1.797 15.074", "Si -1.530 2.686 15.709", "C -3.081 5.335 7.558", "Si -4.619 4.447 8.148", "C -4.616 4.452 10.033", "Si -6.154 3.564 10.669", "C -6.151 3.569 12.560", "Si -4.611 4.458 13.188", "C -4.608 4.462 15.074", "Si -3.069 5.351 15.709", "H -7.697 -2.661 6.458", "H -9.236 0.004 6.458", "H -4.619 -2.661 6.458", "H -6.158 0.004 6.458", "H -7.697 2.670 6.458", "H -3.080 0.004 6.458", "H -4.619 2.670 6.458", "H -0.003 0.004 6.458", "H -1.542 2.670 6.458", "H -3.080 5.335 6.458", "C -7.682 -2.640 17.600", "Si -9.221 -3.528 18.229", "C -9.218 -3.523 20.114", "Si -1.523 0.920 20.749", "C -9.221 0.026 17.600", "Si -1.526 4.468 18.228", "C -1.523 4.473 20.113", "Si -3.061 3.585 20.747", "C -4.605 -2.640 17.600", "Si -6.143 -3.528 18.228", "C -6.140 -3.523 20.114", "Si -7.679 -4.411 20.749", "C -6.143 0.025 17.600", "Si -7.682 -0.862 18.228", "C -7.679 -0.858 20.113", "Si -9.217 -1.746 20.749", "C -7.682 2.691 17.600", "Si -9.220 1.803 18.228", "C -9.217 1.807 20.113", "Si -1.522 6.250 20.749", "C -3.066 0.025 17.600", "Si -4.604 -0.862 18.228", "C -4.601 -0.857 20.113", "Si -6.140 -1.745 20.747", "C -4.604 2.690 17.600", "Si -6.143 1.803 18.228", "C -6.140 1.808 20.113", "Si -7.678 0.920 20.748", "C 0.012 0.026 17.600", "Si -1.526 -0.862 18.228", "C -1.523 -0.858 20.114", "Si -3.062 -1.745 20.747", "C -1.527 2.691 17.600", "Si -3.065 1.803 18.228", "C -3.062 1.807 20.113", "Si -4.600 0.921 20.747", "C -3.065 5.356 17.600", "Si -4.604 4.468 18.227", "C -4.601 4.473 20.112", "Si -6.139 3.585 20.747", "C -1.520 0.924 22.642", "Si -9.215 -3.517 23.270", "C -9.211 -3.513 25.156", "Si -7.670 -2.628 25.785", "C -7.660 -2.630 27.682", "Si -9.198 -3.532 28.324", "C -9.221 -3.555 30.191", "Si -1.567 0.917 30.859", "C -3.057 3.590 22.637", "Si -1.519 4.478 23.268", "C -1.516 4.481 25.152", "Si -9.217 0.036 25.795", "C -9.216 0.038 27.687", "Si -1.514 4.485 28.364", "C -1.526 4.475 30.316", "Si -3.120 3.564 30.855", "C -7.676 -4.407 22.642", "Si -7.675 4.478 23.264", "C -7.669 4.483 25.149", "Si -4.587 -2.615 25.766", "C -4.583 -2.604 27.647", "Si -6.104 -3.479 28.237", "O -5.950 -3.362 29.975", "Si -8.046 -4.680 31.159", "C -9.213 -1.741 22.641", "Si -7.675 -0.852 23.270", "C -7.673 -0.848 25.159", "Si -6.133 0.049 25.789", "C -6.135 0.059 27.683", "Si -7.670 -0.846 28.294", "C -7.655 -0.894 30.150", "Si -9.168 -1.776 30.874", "C -1.518 6.254 22.641", "Si -9.212 1.813 23.272", "C -9.207 1.817 25.162", "Si -7.668 2.710 25.792", "C -7.666 2.728 27.706", "Si -9.220 1.821 28.300", "C -9.216 1.777 30.140", "Si -1.541 6.316 30.921", "C -6.137 -1.741 22.639", "Si -4.598 -0.849 23.262", "C -4.596 -0.840 25.143", "Si -3.052 0.042 25.778", "C -3.049 0.046 27.654", "Si -4.583 -0.824 28.289", "C -4.600 -0.829 30.159", "Si -6.095 -1.705 30.867", "C -7.675 0.924 22.640", "Si -6.137 1.815 23.265", "C -6.137 1.820 25.150", "Si -4.600 2.706 25.787", "C -4.605 2.707 27.676", "Si -6.134 1.829 28.340", "C -6.186 1.862 30.269", "Si -7.721 0.887 30.860", "C -3.059 -1.741 22.637", "Si -3.057 7.141 23.267", "C -3.054 7.142 25.150", "Si 0.019 0.039 25.788", "C 0.018 0.036 27.670", "Si -1.524 -0.853 28.308", "C -1.544 -0.857 30.173", "Si -3.083 -1.732 30.861", "C -4.597 0.928 22.639", "Si -3.056 1.817 23.269", "C -3.053 1.823 25.156", "Si -1.512 2.713 25.802", "C -1.502 2.715 27.702", "Si -3.056 1.820 28.289", "C -3.083 1.820 30.140", "Si -4.586 0.959 30.862", "C -6.136 3.590 22.638", "Si -4.594 4.479 23.264", "C -4.590 4.483 25.149", "Si -3.049 5.366 25.795", "C -3.048 5.361 27.693", "Si -4.600 4.483 28.299", "C -4.633 4.488 30.168", "Si -6.161 3.652 30.942", "Mo -1.492 4.397 33.024", "Mo -1.630 2.859 35.519", "Mo -1.763 1.299 37.765", "Mo -3.810 3.061 33.299", "Mo -3.958 1.491 35.495", "Mo -4.065 -0.041 37.755", "Mo -1.754 1.260 33.367", "Mo -1.893 -0.281 35.534", "Mo -3.548 6.181 37.763", "Mo -10.504 2.177 33.312", "Mo -1.379 5.925 35.506", "Mo -1.504 4.404 37.748", "Mo -6.093 1.698 33.097", "Mo -6.246 0.195 35.501", "Mo -6.378 -1.371 37.755", "Mo -4.076 -0.060 33.275", "Mo -4.191 -1.606 35.539", "Mo -5.852 4.842 37.744", "Mo -3.576 6.187 33.314", "Mo -3.668 4.615 35.462", "Mo -3.814 3.068 37.753", "Mo -8.426 0.399 33.313", "Mo -8.578 -1.172 35.494", "Mo -8.677 -2.707 37.755", "Mo -6.394 -1.417 33.348", "Mo -6.498 -2.945 35.513", "Mo -8.159 3.510 37.760", "Mo -5.998 3.274 35.470", "Mo -6.118 1.738 37.750", "Mo -8.700 -2.710 33.299", "Mo -8.804 -4.275 35.557", "Mo -10.470 2.177 37.753", "Mo -8.174 3.537 33.236", "Mo -8.284 1.945 35.472", "Mo -8.423 0.403 37.756", "Mo -5.861 4.856 33.233", "Mo -1.881 -0.256 40.011", "Mo -3.546 6.201 42.271", "Mo -3.669 4.653 44.526", "Mo -3.797 3.098 46.781", "Mo -4.190 -1.582 40.017", "Mo -5.852 4.865 42.269", "Mo -5.977 3.320 44.526", "Mo -6.105 1.765 46.781", "Mo -3.675 4.631 40.007", "Mo -3.800 3.090 42.270", "Mo -3.925 1.543 44.526", "Mo -4.054 -0.012 46.781", "Mo -1.623 2.856 40.012", "Mo -1.749 1.315 42.272", "Mo -1.874 -0.234 44.526", "Mo -3.541 6.207 46.781", "Mo -6.495 -2.919 40.008", "Mo -8.160 3.535 42.270", "Mo -8.285 1.987 44.526", "Mo -8.414 0.433 46.781", "Mo -5.985 3.302 40.018", "Mo -6.109 1.758 42.268", "Mo -6.234 0.210 44.526", "Mo -6.362 -1.344 46.781", "Mo -3.936 1.527 40.012", "Mo -4.058 -0.021 42.270", "Mo -4.182 -1.566 44.526", "Mo -5.849 4.875 46.781", "Mo -8.806 -4.247 40.017", "Mo -10.467 2.202 42.270", "Mo -1.361 5.985 44.526", "Mo -1.489 4.431 46.781", "Mo -8.292 1.968 40.008", "Mo -8.416 0.424 42.271", "Mo -8.542 -1.122 44.526", "Mo -8.670 -2.677 46.781", "Mo -6.238 0.194 40.012", "Mo -6.366 -1.351 42.272", "Mo -6.490 -2.899 44.526", "Mo -8.157 3.542 46.781", "Mo -1.367 5.965 40.018", "Mo -1.494 4.425 42.268", "Mo -1.617 2.876 44.526", "Mo -1.745 1.321 46.781", "Mo -8.551 -1.139 40.011", "Mo -8.672 -2.686 42.269", "Mo -8.798 -4.232 44.526", "Mo -10.465 2.209 46.781"]}, "notes_on_the_results": {"warnings": ["The clean cell has a built-in field, so its band edges are followed to the boundary, and in r²SCAN its barriers change by 0.02 eV for each Å by which that is placed differently.", "In r²SCAN a site about halfway to the interior of 4H-SiC differs from the like site there by −0.58 eV, so that reference depends on its depth or its neighbours."]}, "run_times": ["r²SCAN relaxation in our DFT code, 22 runs (294 atoms): 379 to 1,654 s each on 16 vCPUs (AMD EPYC).", "search of the dopant's sites with the learned potential PET-MAD (294 atoms): 929 s on 16 vCPUs (AMD EPYC).", "r²SCAN single point in our DFT code, 10 runs (294 atoms): 428 to 877 s each on 32 vCPUs (AMD EPYC).", "r²SCAN relaxation in our DFT code (294 atoms): 855 s on 32 vCPUs (AMD EPYC).", "run in our DFT code that needed a larger machine, 5 runs (294 atoms): 680 to 1,047 s each on 60 vCPUs (Intel Xeon).", "r²SCAN single point in our DFT code (294 atoms): 2,048 s on 60 vCPUs (Intel Xeon).", "HSE06 single point in our DFT code, 8 runs (294 atoms): 381 to 513 s each on 32 vCPUs (AMD EPYC).", "r²SCAN single point in our DFT code, 11 runs (294 atoms): 255 to 1,117 s each on 16 vCPUs (AMD EPYC).", "r²SCAN band edges of a bulk crystal in our DFT code, 2 runs (8 atoms): 7 s each on 16 vCPUs (AMD EPYC).", "HSE06 single point in our DFT code (294 atoms): 458 s on 60 vCPUs (Intel Xeon).", "HSE06 band edges of a bulk crystal in our DFT code (8 atoms): 13 s on 16 vCPUs (AMD EPYC)."]}